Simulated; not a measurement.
{"formula": "FeNi5", "space_group": "C2/m", "property": "orbital make-up of the electronic states", "method": {"name": "r²SCAN, with Löwdin's projections of the states", "program": "our DFT code", "known_error": "In our tests on 61 crystals, our DFT code and VASP agreed within 0.05 eV on a centre and 1 point on a share nine times in ten, but another choice of orbitals often changes a share by 10 to 60% of itself, and typically moves a centre by 0.1 eV, or by 0.3 for an early metal's d and 0.7 for a metal's p."}, "notes": ["Our DFT code projects the states on free atoms' orbitals, made orthogonal by Löwdin's method, and our own script averages over energy, so counts and shares are approximate.", "A shell's centre is the mean energy of the middle 80% of its filled states, over all its element's atoms, and its marks are the means around their 10% and 90% points. Its count includes its share of the bonds, so a formally empty shell has one too.", "Energies are from the Fermi level, and states are counted down to −12 eV. A shell may have gaps between its marks, so its centre is a mean and needn't be a level. Weight in a distant band can pull a mark far out, and the centre too.", "Densities of states are of both spins, and are converged to about 5%, except beside narrow peaks and in dips. Those at the Fermi level are averaged over about 0.1 eV, so beside a steep edge they take in its tail.", "The rest of the states lies in shells that aren't named, such as most elements' outer s, or in no orbital, as between the atoms. Most metals' empty p shells aren't projected on, so their neighbours' counts and shares take in part of that weight.", "The remaining notes are on the crystal's structure and ground state.", "r²SCAN puts the magnetic metals Cr, Fe and Co too low in energy beside many of their compounds, so one that has been made can seem unstable, most of all where that element is among its competing phases.", "r²SCAN can give a metal moments that are too large, or that the real one lacks, and can choose the wrong order."], "caution": "The crystal's structure or ground state is in some doubt; see the notes after the results.", "structure": {"cell": {"a": 10.756, "b": 2.478, "c": 4.963, "beta": 103.4}, "sites": [["Fe", "2a", 0, 0, 0], ["Ni", "2c", 0, 0, 0.5], ["Ni", "4i", 0.3318, 0, 0.1668], ["Ni", "4i", 0.3347, 0, 0.6646]], "relaxed_in": "r²SCAN", "starting_structure": "a calculated one from the Alexandria database"}, "values": {"filled_shells": {"Fe 3d": {"electrons_per_atom": 6.6, "centre_eV": -3.37, "lower_mark_eV": -5.3, "upper_mark_eV": -1.1}, "Ni 3d": {"electrons_per_atom": 8.8, "centre_eV": -2.34, "lower_mark_eV": -4.3, "upper_mark_eV": -0.8}}, "states_at_the_fermi_level_per_eV_per_atom": 0.87, "mean_states_per_eV_per_atom_in_ranges_from_the_fermi_level": {"−1.5 to 0 eV": 1.63, "−0.3 to 0 eV": 0.91, "0 to 0.3 eV": 0.89, "0 to 1.5 eV": 0.77}, "shares_at_the_fermi_level_percent": {"Ni 3d": 80, "Fe 3d": 9, "the rest": 11}, "states_at_the_fermi_level_per_eV_per_atom_of_its_element": {"Fe 3d": 0.49, "Ni 3d": 0.84}}, "ground_state": {"method": "r²SCAN", "program": "our DFT code", "energy_above_hull_meV_per_atom": 41, "magnetic_order": "ferromagnetic"}, "notes_on_the_results": {"notes": ["Within 1.5 eV of the Fermi level the density of states, per eV and atom and averaged over about 0.1 eV, is highest (3.08) at −1.20 eV. Within 1.5 eV of the Fermi level it is lowest (0.43) at +1.45 eV.", "The remaining notes are on the crystal's structure and ground state.", "Another structure of this formula, one from Alexandria in space group Cmmm, lies 38 meV per atom below the crystal."]}, "run_times": {"this_property": ["Our DFT code, r²SCAN single point with density of states (6 atoms, 1,800 k-points, 10,206-point k-mesh for the density of states, spin-polarised): 2.5 min on 16 vCPUs (AMD EPYC)."]}}